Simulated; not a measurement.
{"formula": "RuSn2", "space_group": "I4/mcm", "property": "shifts of the vibrations at Γ with pressure", "method": {"name": "harmonic modes at Γ, from force constants by perturbation theory in r²SCAN, in cells with 2% less and more volume, with the shape and atoms relaxed", "program": "The DFT code, with our own scripts for the modes and their slopes", "known_error": "In our only test on a metal, Sb, the slope was nearly twice the measured one, while in 14 insulators without moments, half of 62 measured slopes, all under 10 cm⁻¹ per GPa, were met within 0.4."}, "notes": ["A Grüneisen parameter is −d ln ν/d ln V, and a slope is that times the frequency over the bulk modulus, both at zero pressure and 0 K.", "In our tests, two codes' Grüneisen parameters differed by up to 0.15 for lines above 170 cm⁻¹, and mostly by up to 0.4 for those from 90 to 150, and none under 90 was compared. For a line near 90 cm⁻¹ that pressure softens fast, they were −5.9 and −4.4.", "In our tests on 20 non-magnetic metals in r²SCAN, 1.5 times the k-points along each axis changed the highest line's Grüneisen parameter by 3% or less in 18, and by 10 and 14% in the other two.", "The k-points can move a metal's low modes far: in our tests a denser mesh raised one by half in one metal, and made a large imaginary one real in another.", "The values leave out spin–orbit coupling."], "caution": "Some of these results are doubtful; see the notes after them.", "structure": {"cell": {"a": 6.381, "c": 5.768}, "sites": [["Ru", "4a", 0, 0, 0.25], ["Sn", "8h", 0.1634, 0.6634, 0]], "relaxed_in": "r²SCAN", "starting_structure": "a calculated one from the Materials Project"}, "values": {"highest_mode_slope_cm-1_per_GPa": 4.3, "highest_mode_gruneisen_parameter": 2.49, "least_gruneisen_parameter_of_modes_from_50_cm-1": 1.4, "modes": [{"frequency_cm-1": 81, "symmetry": "Eg", "allowed_in": "Raman", "gruneisen_parameter": 1.9, "slope_cm-1_per_GPa": 1.1, "kinetic_energy_and_motion": "Ru 71%, Sn 29%"}, {"frequency_cm-1": 100, "symmetry": "A2g", "allowed_in": "neither Raman nor infrared", "gruneisen_parameter": 2.0, "slope_cm-1_per_GPa": 1.5, "kinetic_energy_and_motion": "Sn 73%, Ru 27%"}, {"frequency_cm-1": 101, "symmetry": "B1u", "allowed_in": "neither Raman nor infrared", "gruneisen_parameter": 2.6, "slope_cm-1_per_GPa": 2.0, "kinetic_energy_and_motion": "Sn 100%"}, {"frequency_cm-1": 115, "symmetry": "Eu", "allowed_in": "infrared", "gruneisen_parameter": 1.4, "slope_cm-1_per_GPa": 1.2, "kinetic_energy_and_motion": "Sn 83%, Ru 17%"}, {"frequency_cm-1": 124, "symmetry": "B1g", "allowed_in": "Raman", "gruneisen_parameter": 2.7, "slope_cm-1_per_GPa": 2.5, "kinetic_energy_and_motion": "Sn 100%"}, {"frequency_cm-1": 138, "symmetry": "A2u", "allowed_in": "infrared", "gruneisen_parameter": 2.7, "slope_cm-1_per_GPa": 2.8, "kinetic_energy_and_motion": "Ru 70%, Sn 30%"}, {"frequency_cm-1": 141, "symmetry": "Eg", "allowed_in": "Raman", "gruneisen_parameter": 3.1, "slope_cm-1_per_GPa": 3.3, "kinetic_energy_and_motion": "Sn 71%, Ru 29%"}, {"frequency_cm-1": 153, "symmetry": "A1g", "allowed_in": "Raman", "gruneisen_parameter": 2.2, "slope_cm-1_per_GPa": 2.6, "kinetic_energy_and_motion": "Sn 100%"}, {"frequency_cm-1": 165, "symmetry": "B2g", "allowed_in": "Raman", "gruneisen_parameter": 2.0, "slope_cm-1_per_GPa": 2.5, "kinetic_energy_and_motion": "Sn 100%"}, {"frequency_cm-1": 195, "symmetry": "Eu", "allowed_in": "infrared", "gruneisen_parameter": 2.54, "slope_cm-1_per_GPa": 3.7, "kinetic_energy_and_motion": "Ru 53%, Sn 47%"}, {"frequency_cm-1": 229, "symmetry": "A2g", "allowed_in": "neither Raman nor infrared", "gruneisen_parameter": 2.49, "slope_cm-1_per_GPa": 4.3, "kinetic_energy_and_motion": "Ru 73%, Sn 27%"}], "bulk_modulus_GPa": 133, "percent_change_of_axes_for_1_percent_of_volume": {"a": 0.32, "c": 0.36}}, "ground_state": {"method": "r²SCAN", "program": "dft", "energy_above_hull_meV_per_atom": 68, "magnetic_order": "none"}, "notes_on_the_results": {"notes": ["If it's really a metal, free electrons largely hide the infrared lines.", "A separate calculation of its harmonic spectrum, by frozen waves, found no imaginary mode at its own wavevectors."]}, "run_times": {"this_property": ["r²SCAN relaxation in a fixed cell, 5 runs (6 atoms, 9×9×9 k-mesh): from 3 s (1 step) to 10 s (3 steps) on 16 vCPUs, summing to 28 s.", "r²SCAN DFPT Γ-point phonons with their ground state, 3 runs (6 atoms, 9×9×9 k-mesh): 3.8 to 6.8 min each on 16 vCPUs (Intel Xeon), summing to 16 min.", "Together these used 4.3 vCPU-hours."]}}